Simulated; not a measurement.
{"formula": "TaB2", "space_group": "P6/mmm", "property": "dilute substitutional solute", "of": {"solute": "O", "on_the_site_of": "B"}, "method": {"name": "r²SCAN supercell, relaxed in a fixed cell and corrected for its strain", "program": "dft", "known_error": "In pure non-magnetic metals, plain r²SCAN missed 22 measured heats of solution by 0.13 eV on average and up to 0.5, 32 changes of volume by 0.6 Å³ and up to 3.8, with transition metals' the worst, and 18 bindings with a vacancy by 0.07 eV and up to 0.2, and all three heats at saturation were 0.3 to 0.7 eV too high; no compound was checked."}, "notes": ["One atom of O took the place of one of B in a supercell of 81 atoms that repeats every 9.3 Å, and the atoms were relaxed in the fixed cell.", "No site between the atoms was calculated. Each relaxation kept its starting symmetry, so a lower form with less would have been missed. Zero-point motion and the entropy of vibrations are left out.", "Only the kinds of vacancy beside the solute were calculated, and the host's commonest may be another.", "The values leave out spin–orbit coupling."], "values": {"replaces": "B", "heat_of_solution_from_its_element_eV": 1.93, "chemical_potential_of_the_replaced_atom_for_that_heat_from_its_element_eV": -0.46, "heat_of_solution_at_saturation_eV": 5.88, "change_of_volume_Å3_per_solute_atom": 4.2, "strongest_binding_with_a_neighbouring_vacancy_eV": 2.03, "that_vacancy_is_of": "B"}, "structure": {"cell": {"a": 3.09, "c": 3.306}, "sites": [["Ta", "1a", 0, 0, 0], ["B", "2d", "1/3", "2/3", 0.5]], "relaxed_in": "r²SCAN", "starting_structure": "a measured one from the Crystallography Open Database"}, "ground_state": {"method": "r²SCAN", "program": "dft", "energy_above_hull_meV_per_atom": 65, "magnetic_order": "none"}, "notes_on_the_results": {"notes": ["Its heat of solution on B is 1.93 eV, counted from O₂ molecules. That is for the growth of the host that favours the solute most, with a chemical potential, counted from the element at 0 K, of −0.46 eV for B, in equilibrium with solid Ta₃B₄ from the Materials Project. At saturation the heat on B is 5.88 eV, with chemical potentials, counted from the elements at 0 K, of −3.95 eV for O and −0.46 eV for B, in equilibrium with solid Ta₃B₄ from the Materials Project and solid TaBO₄ from the Materials Project. The higher that is, the less dissolves there. The other elements' sites weren't calculated, and may be cheaper. The host lies 65 meV per atom above its competing phases, which set the chemical potentials. Its own atoms' are on average that much higher, and one element's may be several times that, which would shift the heats.", "Relaxing moves the nearest atoms: 3 B by 0.11 Å outwards on average. By the cell's stress and the host's bulk modulus, each atom of O would swell the crystal by 4.2 Å³, or 47% of a mean atom's volume. For the fixed cell's strain, 0.02 eV has been taken off its energy there. No moment was put on the solute.", "Its binding energy with a vacancy of B at 1.78 Å is 2.03 eV, so they attract. There the O, which is on B, moves 0.89 Å towards the empty site, which is 50% of the way. That is counted from the solute and the vacancy in cells of their own, with every cell corrected for its strain."]}, "run_times": {"this_property": ["Choice of a supercell: 3 s on 16 vCPUs (AMD EPYC).", "r²SCAN single point, 3 runs (3 atoms, 7,938 k-points): 9 to 10 s each on 4 vCPUs, summing to 29 s.", "r²SCAN single point, 6 runs: from 43 s (80 atoms, 3×3×3 k-mesh, spin-polarised) to 3.8 min (80 atoms, 294 k-points) on 16 vCPUs (AMD EPYC), summing to 11 min.", "r²SCAN relaxation in a fixed cell, 6 runs (3×3×3 k-mesh): from 25 s (81 atoms, 4 steps) to 58 s (80 atoms, 8 steps) on 16 vCPUs (AMD EPYC), summing to 3.5 min.", "Together these used 3.9 vCPU-hours.", "Its runs, timed or not, include those on the perfect crystal, but not any shared ones behind its elements' energies and its competing phases."]}}